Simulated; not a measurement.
{"formula": "ThMn2Si2", "space_group": "I4/mmm", "property": "magnetic ground state among collinear orders", "method": {"name": "r²SCAN", "program": "dft", "known_error": "On metals of V to Ni other than oxides and halides in our tests, it told rightly whether a magnet has a net moment or is an antiferromagnet in 82 of 96, made strong magnets' net moments 14% too large on average, and gave moments to 13 of 22 that have no magnetic order. Its competing phases and elements may have used one too. Put on one zero, their energies agreed within 0.13 meV per atom in nine of ten, but about one magnetic run in fifty ended in another state."}, "notes": ["The moments are spins alone, and a site's is that within a sphere whose radius is about 0.4 of its atom's shortest bond.", "The values with spin–orbit coupling rest on a further run, with no atom moved and the spins started along c. All the others leave it out.", "r²SCAN can give a metal moments that are too large, or that the real one lacks, and can choose the wrong order.", "r²SCAN's large moments on Mn made several metals' volumes over 5% too large in our tests."], "caution": "Some of these results are doubtful; see the notes after them.", "structure": {"cell": {"a": 4.065, "c": 10.685}, "sites": [["Th", "2a", 0, 0, 0], ["Mn", "4d", 0, 0.5, 0.25], ["Si", "4e", 0, 0, 0.3836]], "relaxed_in": "r²SCAN", "starting_structure": "a measured one from the Crystallography Open Database"}, "values": {"magnetic_order": "antiferromagnetic", "kind_of_order_is_decided_in_this_method": true, "net_moment_μB_per_formula_unit": 0.0, "site_moments_μB": {"Mn": [3.36, -3.36]}, "with_spin_orbit": {"sizes_of_spin_moments_μB": {"Mn": 3.35}}, "without_it_on_the_same_k_points": {"sizes_of_spin_moments_μB": {"Mn": 3.36}}, "list_of_orders": [{"order": "the ground state's order (spins opposed in all of the Mn–Mn pairs at 2.87 Å and none at 5.34 Å)", "energy_meV_per_magnetic_atom": -110}, {"order": "spins opposed in all of the Mn–Mn pairs at 2.87 Å and all at 5.34 Å", "energy_meV_per_magnetic_atom": -9.9}, {"order": "parallel spins", "energy_meV_per_magnetic_atom": 0}, {"order": "spins opposed in none of the Mn–Mn pairs at 2.87 Å and all at 5.34 Å", "energy_meV_per_magnetic_atom": 30}]}, "ground_state": {"method": "r²SCAN", "program": "dft", "energy_above_hull_meV_per_atom": 0}, "notes_on_the_results": {"notes": ["By their coarse meshes of k-points, the list's energies can be several meV off.", "Its volume ends 6% larger than in the measured structure from which it began, which is beyond the usual error.", "Spins are opposed in all of the Mn–Mn pairs at 2.87 Å and in none at 4.06 Å. The spins form alternating (100) layers, 2.0 Å apart.", "This is the lowest state found from 20 collinear starts. The list's distances and energies, per Mn, are from rougher runs with fewer k-points, on one structure close to the final one. With the two compared states relaxed and with the full k-points, this state lies 107 meV per Mn below parallel spins. The list leaves out further states, from +50 up."]}}